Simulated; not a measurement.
{"formula": "AgAsBr4", "space_group": "C2/c", "property": "refractive index and optical absorption", "method": {"name": "r²SCAN+rVV10 by independent particles, moved to HSE06's gap, without excitons, local fields, phonons or spin–orbit coupling", "program": "dft", "known_error": "In our tests on 54 crystals with direct gaps over 1.2 eV, it missed the refractive index measured below the gap by 3% on average, while Abbe numbers were about a quarter too high, and absorption near the edge was often only half the measured."}, "notes": ["Local fields would lower the index and the absorption most for light polarised perpendicular to its layers. In our tests on four layered semiconductors, that index less the one within the layers was 0.2 to 0.6 too high, so a large birefringence may be half the real one, and a small one many times too small or of the wrong sign.", "The onsets share the error of HSE06's gap. In our tests on 80 compounds of Cu or Ag, HSE06 missed the measured gap by 0.35 eV on average, and was usually too narrow.", "Coordinates of k are in the reciprocal axes of the conventional cell.", "The remaining notes are on the crystal's structure and ground state.", "r²SCAN+rVV10 puts Cu's and Ag's filled d levels too high, so such a compound's gap is typically 1 to 2 eV too narrow, and can close."], "caution": "Some of these results are doubtful; see the notes after them.", "values": {"refractive_index_at_long_wavelengths": 2.46, "electronic_permittivity": 6.08, "refractive_index_at_589_nm": 2.72, "refractive_index_at_589_nm_by_polarisation": {"along b": 2.42, "along a": 2.49, "perpendicular to the ab plane": 3.18}, "birefringence_at_long_wavelengths": 0.467, "birefringence_at_589_nm": 0.759, "abbe_number": 6.1, "onset_of_direct_absorption_at_1_per_μm_eV": 2.87, "onset_above_band_gap_eV": 0.14, "onset_of_direct_absorption_at_10_per_μm_eV": 3.1, "direct_absorption_at_589_nm_per_μm": 0, "efficiency_of_an_ideal_solar_cell_0.5_μm_thick_by_direct_absorption_percent": 5.8}, "structure": {"cell": {"a": 7.85, "b": 15.463, "c": 6.729, "beta": 124.53}, "sites": [["Ag", "4e", 0, 0.0727, 0.25], ["As", "4e", 0, 0.5837, 0.25], ["Br", "8f", 0.2187, 0.3105, 0.7317], ["Br", "8f", 0.2486, 0.4349, 0.2322]], "relaxed_in": "r²SCAN+rVV10", "starting_structure": "a calculated one from the Alexandria database"}, "ground_state": {"method": "r²SCAN+rVV10", "program": "dft", "energy_above_hull_meV_per_atom": 24, "magnetic_order": "none"}, "notes_on_the_results": {"notes": ["Every transition is moved up by 0.60 eV, which makes the least direct gap 2.86 eV, as in HSE06. The band gap in HSE06 is 2.73 eV, and without phonons nothing is absorbed between the two.", "The transition across r²SCAN+rVV10's least direct gap, at the zone-boundary point k = (0, 1, 0), is allowed: its Kane energy 2|p|²/m is 2.25 eV, as a mean over polarisations.", "Some polarisation reaches 1 per μm at 2.86 eV, and at 3.18 eV all of them do, a spread of 0.33 eV. The first polarisation lies nearly perpendicular to the ab plane and the last along b, 90° apart.", "Up to 10 eV, the mean ε₂, smoothed by 0.1 eV, has peaks of 11 at 3.4 eV, 7.0 at 5.1 eV and 4.7 at 8.4 eV.", "Sunlight (AM1.5G) offers 3.7 mA/cm² above the band gap of 2.73 eV, of which a film 500 nm thick on a mirror, with no reflection at its front, absorbs 2.6 by direct transitions. With only the radiative loss of a perfect absorber with that gap, a film's efficiency would be 5.8%.", "Spin–orbit coupling, which is left out, narrows the band gap by 0.06 eV, and may move the onsets by as much."]}, "run_times": {"this_property": ["HSE06 single point with band energies (12 atoms, 36 k-points, bands at 6 k-points): 35 s on 16 vCPUs (AMD EPYC).", "r²SCAN+rVV10 single point with independent-particle optics (12 atoms, 48 k-points, 24-point k-mesh for the optics, 122 bands, k·p interpolation between the k-points): 82 s on 4 vCPUs (Intel Xeon).", "r²SCAN+rVV10 single point with independent-particle optics (12 atoms, 48 k-points, 1 k-point for the optics, 23 empty bands): 53 s on 4 vCPUs (Intel Xeon).", "Together these used 18 vCPU-minutes."]}}